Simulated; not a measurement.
{"formula": "Mg3In2S6", "space_group": "R3", "property": "lattice thermal conductivity", "of": {"temperature_K": 600}, "method": {"name": "the phonons' Boltzmann equation with three-phonon, four-phonon and isotope scattering, and wave-like tunnelling between branches, on forces from r²SCAN+rVV10", "program": "The DFT code, phono3py 4.13 and FourPhonon 1.3, with our own scripts for the force constants", "known_error": "In our test of r²SCAN near 300 K on 44 crystals that are bonded in three dimensions, it lay typically 13% above single crystals' measured values and 50% above polycrystals', and one in ten was off by a factor of 2."}, "notes": ["The crystal is taken as perfectly ordered, and any mixing of its elements on one kind of site, as in a solid solution, would usually lower the conductivity, and greatly if their masses differ widely.", "The conductivity is a mean over directions, for the perfect lattice as it is at 0 K, whether or not that survives to this temperature.", "The force constants were fitted to the forces in 128 randomly displaced supercells, with Born charges found by perturbation theory with r²SCAN.", "The strongest bonds set the cubic forces' share, which says little of a loosely held atom.", "The carriers' medians are weighted by the heat that each mode carries, and that of the free path needn't be the product of the other two. These medians follow whichever modes still carry the heat, so more scattering can raise them.", "Branches are counted from the lowest at each wavevector.", "The phonons' mesh has 729 wavevectors, and a listed mode's share of the heat is that of all its equivalent wavevectors together. The modes nearest Γ also stand for the longer waves that the mesh misses, so their shares, and those of the lowest frequencies, depend on the mesh. The four-phonon rates are sampled at random, so the lifetime and share of a mode that is scattered mostly that way can be far off.", "Tunnelling between branches is in the conductivity, and is left out of the shares of the heat and of the medians.", "An element's sites are numbered in the order in which the structure lists them.", "Wavevectors q are in the reciprocal axes of the conventional cell.", "The remaining notes are on the crystal's structure and ground state.", "The gap in r²SCAN+rVV10 is typically 20 to 30% too narrow, by our tests."], "values": {"conductivity_W_per_m_K": 1.9, "conductivity_by_axis_W_per_m_K": {"a": 1.9, "b": 1.9, "c": 2.1}, "isotopically_pure_conductivity_W_per_m_K": 2.0, "conductivity_in_100_nm_grains_W_per_m_K": 1.4, "frequency_below_which_heat_is_carried_in_100_nm_grains_cm-1": {"50%": 45, "90%": 154}, "percent_of_heat_by_the_lowest_three_branches_in_100_nm_grains": 66, "lattice_thermal_diffusivity_mm2_per_s": 1.2, "isochoric_heat_capacity_MJ_per_m3_K": 1.65, "heat_carriers": {"median_free_path_nm": 29, "median_speed_km_per_s": 2.2, "median_lifetime_ps": 15, "percent_of_heat_capacity_that_carries_half_the_heat": 0.69}, "frequency_below_which_heat_is_carried_cm-1": {"50%": 35, "90%": 136}, "percent_of_heat_by_frequency_cm-1": {"0 to 20": 21, "20 to 40": 38, "40 to 60": 17, "60 to 80": 7, "80 to 100": 4, "100 to 120": 2, "120 to 140": 2, "140 to 160": 4, "160 to 180": 1, "180 to 200": 1, "over 200": 4}, "percent_of_heat_by_branch": {"1": 28, "2": 28, "3": 19, "4": 3, "5": 3, "6": 3, "7 to 33": 16}, "modes_that_carry_the_most_heat": [{"branch": 2, "at": "q = (1/9, 0, 0)", "equivalent_wavevectors": 6, "frequency_cm-1": 16, "speed_km_per_s": 2.5, "lifetime_ps": 77, "percent_of_heat": 6.2}, {"branch": 1, "at": "q = (1/9, 0, 0)", "equivalent_wavevectors": 6, "frequency_cm-1": 13, "speed_km_per_s": 2.2, "lifetime_ps": 82, "percent_of_heat": 5.2}, {"branch": 3, "at": "q = (1/9, 0, 0)", "equivalent_wavevectors": 6, "frequency_cm-1": 26, "speed_km_per_s": 3.8, "lifetime_ps": 22, "percent_of_heat": 4.2}, {"branch": 3, "at": "q = (0, 0, 1/3)", "equivalent_wavevectors": 2, "frequency_cm-1": 29, "speed_km_per_s": 4.9, "lifetime_ps": 28, "percent_of_heat": 3.0}, {"branch": 1, "at": "q = (1/9, 0, 1/3)", "equivalent_wavevectors": 6, "frequency_cm-1": 19, "speed_km_per_s": 2.2, "lifetime_ps": 44, "percent_of_heat": 2.5}, {"branch": 1, "at": "q = (0, 1/9, 1/3)", "equivalent_wavevectors": 6, "frequency_cm-1": 18, "speed_km_per_s": 2.1, "lifetime_ps": 45, "percent_of_heat": 2.4}, {"branch": 3, "at": "q = (1/9, 0, 1/3)", "equivalent_wavevectors": 6, "frequency_cm-1": 35, "speed_km_per_s": 3.7, "lifetime_ps": 15, "percent_of_heat": 2.3}, {"branch": 3, "at": "q = (0, 1/9, 1/3)", "equivalent_wavevectors": 6, "frequency_cm-1": 36, "speed_km_per_s": 3.7, "lifetime_ps": 15, "percent_of_heat": 2.3}], "heat_capacity_weighted_anharmonic_linewidth_percent_of_frequency": 3.3, "cubic_forces_at_classical_thermal_displacements_percent_of_harmonic": 29, "four_phonon_percent_of_heat_carrying_phonons_scattering": 15, "tunnelling_percent_of_conductivity": 10}, "structure": {"cell": {"a": 6.942, "c": 19.256}, "sites": [["Mg", "9b", 0.0017, 0.321, 0], ["In", "3a", 0, 0, 0.1631], ["In", "3a", 0, 0, 0.5002], ["S", "3a", 0, 0, 0.294], ["S", "3a", 0, 0, 0.6294], ["S", "3a", 0, 0, 0.9594], ["S", "9b", 0.0149, 0.3456, 0.4613]], "relaxed_in": "r²SCAN+rVV10", "starting_structure": "a calculated one, made by putting other elements into a structure from the Materials Project or the Crystallography Open Database and relaxing it with the learned potential PET-OMat"}, "ground_state": {"method": "r²SCAN+rVV10", "program": "dft", "energy_above_hull_meV_per_atom": 78, "magnetic_order": "none"}, "notes_on_the_results": {"notes": ["The conductivity would be 17% higher without four-phonon scattering, and 1% lower in the relaxation-time approximation.", "Our own correction for the longest sound waves, which phono3py's mesh samples poorly, gives 14% of the conductivity.", "The grains' walls are taken to scatter every phonon. The conductivity in grains includes 0.20 W/(m K) of tunnelling, which was calculated again with the walls' scattering added to the modes' widths.", "Tunnelling isn't calculated again for the mean values without four-phonon scattering and with one isotope of each element, but is held at 0.20 W/(m K).", "By the fitted force constants, the lowest optical mode at Γ is 60 cm⁻¹, moving the atoms mostly along c, with 61% of its kinetic energy on In (48% on In1 and 13% on In2) and 33% on S (19% on S3); and the lowest mode of the waves that double the cell, at q = (0, 0, 3/2), is 44 cm⁻¹, moving the atoms mostly perpendicular to c, with 70% of its kinetic energy on In (36% on In2 and 34% on In1) and 28% on S (26% on S4). A mode can be low because its atoms are heavy, so these shares needn't show which atom is held most loosely.", "A separate calculation of its harmonic spectrum, by frozen waves, found no imaginary mode at its own wavevectors."]}, "run_times": {"this_property": ["Drawing of randomly displaced supercells: 2 s on 4 vCPUs (AMD EPYC).", "r²SCAN+rVV10 single point, 132 runs: from 6 s (33 atoms, 9 k-points) to 20 s (55 atoms, 2×2×2 k-mesh) on 16 vCPUs (AMD EPYC), summing to 24 min.", "r²SCAN DFPT permittivity and Born charges with their ground state (11 atoms, 4×4×4 k-mesh, further k-points of its own for the field's response): 25 s on 16 vCPUs (AMD EPYC).", "phono3py and FourPhonon, phonon Boltzmann transport with three-phonon scattering and randomly sampled four-phonon processes, after a fit of force constants to given forces (11 atoms, 729 three-phonon q-points): 4.7 min on 16 vCPUs (AMD EPYC).", "Together these used 7.7 vCPU-hours."]}}